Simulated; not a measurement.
{"formula": "AgCO2N3", "space_group": "Pbcm", "property": "orbital make-up of the electronic states", "method": {"name": "r²SCAN, with Löwdin's projections of the states", "program": "our DFT code", "known_error": "In our tests on 61 crystals, our DFT code and VASP agreed within 0.05 eV on a centre and 1 point on a share nine times in ten, but another choice of orbitals often changes a share by 10 to 60% of itself, and typically moves a centre by 0.1 eV, or by 0.3 for an early metal's d and 0.7 for a metal's p."}, "notes": ["Our DFT code projects the states on free atoms' orbitals, made orthogonal by Löwdin's method, and our own script averages over energy, so counts and shares are approximate.", "A shell's centre is the mean energy of the middle 80% of its filled states, over all its element's atoms, and its marks are the means around their 10% and 90% points. Its count includes its share of the bonds, so a formally empty shell has one too.", "What a shell has below the lowest energy that is counted, as in the 2s bands of N, O and F, is left out, so its count can be short.", "Energies are from the valence-band top, and states are counted down to −12 eV. A shell may have gaps between its marks, so its centre is a mean and needn't be a level. Weight in a distant band can pull a mark far out, and the centre too.", "The shares of the highest filled and the lowest empty state are means over any states that are degenerate with them. Those within 0.3 eV can differ, since a flatter band nearby can outweigh that state.", "The rest of the states lies in shells that aren't named, such as most elements' outer s, or in no orbital, as between the atoms. Most metals' empty p shells aren't projected on, so their neighbours' counts and shares take in part of that weight.", "The remaining notes are on the crystal's structure and ground state.", "r²SCAN puts Cu's and Ag's filled d levels too high, so such a compound's gap is typically 0.6 to 1.1 eV too narrow, and can close."], "values": {"filled_shells": {"Ag 4d": {"electrons_per_atom": 9.8, "centre_eV": -2.0, "lower_mark_eV": -3.8, "upper_mark_eV": -0.7}, "C 2p": {"electrons_per_atom": 1.9, "centre_eV": -4.48, "lower_mark_eV": -6.7, "upper_mark_eV": -2.3}, "O 2p": {"electrons_per_atom": 4.4, "centre_eV": -3.83, "lower_mark_eV": -8.7, "upper_mark_eV": -1.2}, "N 2p": {"electrons_per_atom": 2.9, "centre_eV": -4.99, "lower_mark_eV": -8.6, "upper_mark_eV": -1.0}}, "shares_within_0.3_eV_of_the_valence_band_top_percent": {"Ag 4d": 59, "N 2p": 16, "O 2p": 12, "C 2p": 1, "the rest": 12}, "shares_within_0.3_eV_of_the_conduction_band_bottom_percent": {"N 2p": 46, "O 2p": 42, "C 2p": 5, "Ag 4d": 1, "the rest": 6}, "shares_of_the_highest_filled_state_percent": {"Ag 4d": 60, "N 2p": 15, "O 2p": 13, "C 2p": 1, "the rest": 11}, "shares_of_the_lowest_empty_state_percent": {"O 2p": 44, "N 2p": 41, "C 2p": 6, "the rest": 9}}, "structure": {"cell": {"a": 5.536, "b": 12.339, "c": 5.661}, "sites": [["Ag", "4d", 0.0217, 0.2125, 0.25], ["C", "4d", 0.1734, 0.47, 0.25], ["O", "4d", 0.3861, 0.0217, 0.25], ["O", "4d", 0.5184, 0.6929, 0.25], ["N", "4d", 0.1091, 0.3804, 0.25], ["N", "4d", 0.2229, 0.5736, 0.25], ["N", "4d", 0.4657, 0.596, 0.25]], "relaxed_in": "r²SCAN", "starting_structure": "a calculated one from the Materials Project"}, "ground_state": {"method": "r²SCAN", "program": "our DFT code", "energy_above_hull_meV_per_atom": 770, "magnetic_order": "none"}, "run_times": {"this_property": ["Our DFT code, r²SCAN single point with density of states (28 atoms, 75 k-points, 500-point k-mesh for the density of states): 45 s on 16 vCPUs (AMD EPYC)."]}}